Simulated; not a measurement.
{"property": "binding of a point defect to a dislocation", "host": "AlN", "host_structure": "wurtzite", "dislocation": "threading screw (c-type) dislocation", "burgers_vector": "[0001], 4.98 Å long", "line": "[0001]", "form": "a bonding from a further search", "defect": "Be in place of Al", "series": ["Substitutes for Al, and its vacancy, at the threading screw (c-type) dislocation in AlN, by defect", "Be in place of Al at the dislocations of AlN, by dislocation"], "definition": "The defect's energy in the perfect crystal less that at its best place found at the core, each over the same cell without it, so that a positive value means attraction. The defect is defined by the atoms added and removed, and may take any shape. The main value has the Fermi level at the middle of each method's own gap, and on each side the charge that HSE06 makes stable there, among those found. The cores' own bands keep their filling.", "cell": "A periodic cell of 672 atoms, 10.0 Å long along the line, has two straight dislocations of opposite sign. Each lies 19 Å from the nearest other, and the cell was strained to cancel its mean stress, except along the line. One dislocation takes the defect.", "method": "Plane-wave PAW DFT in our DFT code, at 0 K, with no vibrations or spin–orbit coupling. Every run has a cutoff of 330 eV (the middle of its fade, and below the program's default for many elements) and Gaussian smearing of 0.01 eV. r²SCAN relaxed the structures, at its own lattice. The values in HSE06 and a dielectric-dependent r²SCAN hybrid (23.6% exact exchange, which is 1/ε∞ in r²SCAN) are single points on those. Each supercell's energy follows our DFT code's search for lower electronic states, magnetic ones included. The reference is a perfect supercell of 672 atoms with the same length along the line. Forces are under 0.02 eV/Å, at the k-point (¼, ¼, ¼). Charged cells have Kumagai and Oba's correction, with r²SCAN's static permittivity (a mean of 8.2), and the two cells are aligned by the potential at the atoms farthest from the cores. A charge counts only where our own test finds its carriers bound to the defect, and not spread through the cell or along a core. A carrier that only a hybrid's own relaxation would trap is missed.", "search": "At the core the learned potential PET-MAD made 62 relaxations, from unlike sites and from random leaps. At each charge of the main search another learned potential relaxed 42 starts. DFT relaxed 18 structures: the lowest of those and some sites picked for their strain or bonding, and at other charges its own lowest and some with a bond opened. The perfect crystal was searched likewise, with 7 in DFT.", "known_errors": "This kind of calculation missed its small check against measurements. In Si, r²SCAN binds neutral O 44% and neutral B 90% more strongly than measured, and neutral Au 53% more weakly, though measurements average over sites. A weaker check of sites, mostly against images of nitride alloys, passed with 9 of 10: in eight cases in GaN, AlN and diamond (four from one experiment) r²SCAN puts the solute on the observed side of the core, as its size alone would, and in GaN it picks the dislocation that gathers more Al, but not the one that gathers more Mg. Binding energies in other hosts, and the charge levels, are unchecked. In 15 repeats, a cell with 1.8 times the atoms changed r²SCAN's binding by 0.025 eV (3%) on average, and by up to 0.08 eV (20%) for a charged dopant in GaAs. In 5, a longer line changed it by 0.016 eV (1%) on average. In 29 random cases, two searches from different seeds, one twice as wide and neither with exchanges of atoms, gave main values within 0.05 eV in 25. For a vacancy and an interstitial in SiC they differed by 0.6 and 0.7 eV (19 and 66%). In 6 cases the energy at some charge differed by over 0.1 eV, so the other charges and the levels are less sure. On 67 bindings in 14 semiconductors, r²SCAN in VASP differed by 0.024 eV (2%) on average, and at most by 0.18 eV (43%), for Cu in InP. That leaves out five in which VASP ended in another spin state, and those in which it gave no value. In 58 tests of r²SCAN, PBEsol and RPBE on small cells, these settings gave forces within 0.5% of those at 600 eV with the default cores.", "charge": {"at_the_core": -1, "in_the_perfect_crystal": -1}, "binding_energy_eV": {"r²SCAN": 2.18, "HSE06": 2.21, "dielectric-dependent r²SCAN hybrid": 2.24}, "agreement": "All find attraction. They span 0.06 eV, or 3% of their mean size.", "by_charge": {"+3": {"r²SCAN at the core": "changes the other dislocation's bonds, probably by passing carriers to it", "r²SCAN in the perfect crystal": "not calculated"}, "+2": {"r²SCAN at the core": "changes the other dislocation's bonds, probably by passing carriers to it", "r²SCAN in the perfect crystal": "not calculated"}, "+1": {"r²SCAN at the core": "3 N at 1.55–1.62 Å, 0.0 μB", "r²SCAN in the perfect crystal": "leaves holes in a band"}, "0": {"r²SCAN at the core": "3 N at 1.57–1.58 Å, 1.0 μB", "r²SCAN in the perfect crystal": "3 N at 1.72 Å, 1.0 μB", "binding_eV": {"r²SCAN": 3.3}}, "−1": {"r²SCAN at the core": "3 N at 1.57–1.72 Å, 0.0 μB", "r²SCAN in the perfect crystal": "4 N at 1.82–1.84 Å, 0.0 μB", "binding_eV": {"r²SCAN": 2.18, "HSE06": 2.21}}}, "charge_levels": {"about": "Transitions between the charges that count, in eV above the perfect crystal's valence edge, so with no shallow, hydrogen-like ones. HSE06 has only the charges that r²SCAN makes stable, or nearly so, in or near its gap, at the core or in the crystal. The core's are given only within the window in which the clean core stays neutral, as judged by the clean array's bands and by opening or forming a bond to trap two carriers, with like trials of one. Here it's narrowed by a deeper trap, which separate runs found by relaxing a guest's charged form without the guest.", "r²SCAN": {"crystal's_gap": 4.91, "in_the_perfect_crystal": {"0/−1": 0.51}, "window": [1.14, 3.24], "at_the_core": {"+1/−1": 2.11}, "binding_eV_with_the_Fermi_level_at_the_window's_ends": [4.12, 2.18]}, "HSE06": {"crystal's_gap": 5.59, "in_the_perfect_crystal": {"0/−1": 1.0}, "window": [1.78, 3.77], "at_the_core": {"+1/−1": 2.74}, "binding_eV_with_the_Fermi_level_at_the_window's_ends": [4.14, 2.21]}}, "by_place": {"about": "r²SCAN's binding at each unlike place that it relaxed, with the charge −1 there and in the perfect crystal.", "columns": ["x from the core's middle (Å)", "y", "the clean site's volume (% over the crystal's)", "nearest atoms", "binding (eV)"], "rows": [[0.6, -0.6, 11.7, "3 N at 1.57–1.72 Å", 2.18], [3.6, -0.6, -2.8, "3 N at 1.61–1.72 Å", 1.81], [2.0, -2.0, 18.8, "3 N at 1.63–1.85 Å", 1.26], [-0.7, -1.4, 3.8, "3 N at 1.56–1.61 Å", 1.08], [-1.8, 2.0, -10.1, "4 N at 1.68–1.85 Å", 0.99], [-0.7, -1.4, 3.8, "3 N at 1.54–1.60 Å", 0.77], [9.3, 9.9, 0.1, "4 N at 1.82–1.87 Å", -0.03, "between the dislocations"], [0.3, -1.2, 11.7, "3 N at 1.59–1.72 Å", -0.5]]}, "structures_in_r²SCAN": {"about": "Of the main states. Atoms are given in Å from the guest, with z along the line, and at the core y normal to {1-100}. The crystal's nearest neighbours are 1.89 Å apart. A Löwdin charge depends on its basis, and suits only a comparison of the two places.", "clean_core": {"period_ang": 9.96, "in_9.96_ang_of_line": {"rings_of_3_4_5_or_7_atoms": {"4": 4}, "atoms_without_their_four_usual_neighbours": {"Al bonded to 3 N": 4, "N bonded to 3 Al": 4}}, "shortest_and_longest_bonds_ang": {"Al–N": [1.75, 2.12]}, "least_and_greatest_bond_angle_deg": [82, 162]}, "at_the_core": {"ang_from_the_core's_middle": 0.9, "clean_site's_Voronoi_volume_percent_over_the_crystal's": 11.7, "clean_site's_neighbours": {"N": 3}, "electron's_potential_energy_at_the_clean_site_over_the_far_atoms'_eV": -0.26, "nearest_atoms": "3 N at 1.57–1.72 Å", "ang_off_its_site": 0.26, "host_atoms_that_moved_over_0.3_bonds": 0, "Lowdin_charge_e": 1.58, "moment_added_to_the_cell_muB": 0.0, "charge_correction_eV": 0.06, "atoms": ["Be 0.00 0.00 0.00", "N -0.37 -0.67 1.36", "N -0.43 1.56 0.10", "N 0.91 -0.97 -1.09", "Al -2.07 -1.26 0.82", "Al 1.26 -1.38 1.77", "Al 2.60 -0.23 -0.22", "Al -0.50 1.95 -1.69", "Al 1.05 2.47 0.63", "N 2.62 1.60 -0.30", "N 2.66 -0.20 1.64", "Al 0.96 -2.89 -0.88", "Al 0.70 -1.08 -3.04", "Al -0.63 -0.84 3.18", "Al -1.79 2.31 1.73"]}, "in_the_perfect_crystal": {"nearest_atoms": "4 N at 1.82–1.84 Å", "ang_off_its_site": 0.02, "host_atoms_that_moved_over_0.3_bonds": 0, "Lowdin_charge_e": 1.57, "moment_added_to_the_cell_muB": 0.0, "charge_correction_eV": 0.06, "atoms": ["Be 0.00 0.00 0.00", "N 0.00 0.00 1.82", "N 1.51 -0.87 -0.60", "N 0.00 1.74 -0.60", "N -1.51 -0.87 -0.60", "Al 1.53 -0.88 2.42", "Al -1.53 -0.88 2.42", "Al 0.00 1.76 2.42", "Al 1.53 -0.88 -2.47", "Al 0.00 1.76 -2.47", "Al -1.53 -0.88 -2.47", "Al -1.53 -2.65 -0.03", "Al 1.53 2.65 -0.03", "Al 3.06 0.00 -0.03", "Al -3.06 0.00 -0.03", "Al 1.53 -2.65 -0.03", "Al -1.53 2.65 -0.03", "N 0.00 0.00 -3.13"]}}, "run_times": ["r²SCAN relaxation of the host alone in the dipole's cell, with a search for lower electronic states, in our DFT code (672 atoms): 553 s on 16 vCPUs (AMD EPYC).", "a search of a defect's sites and shapes, with the learned potential PET-MAD, 2 runs (672 atoms): 191 to 339 s each on 16 vCPUs (AMD EPYC).", "r²SCAN relaxation of the defect in the dipole's cell, with a search for lower electronic states, in our DFT code, 18 runs (672 atoms): 23 to 159 s each on one H100.", "relaxations with a learned potential, and not DFT, 8 runs (672 atoms): 5 to 38 s each on one shared H100.", "r²SCAN relaxation of the host after the guest has left, in the dipole's cell, with a search for lower electronic states, in our DFT code, 4 runs (672 atoms): 24 to 34 s each on one H100.", "HSE06 single point of the defect in the dipole's cell, with a search for lower electronic states, in our DFT code, 2 runs (672 atoms): 39 s each on one H100.", "HSE06 single point of the host alone in the dipole's cell, with a search for lower electronic states, in our DFT code (672 atoms): 37 s on one H200.", "r²SCAN relaxation of carriers that the clean core traps, in the dipole's cell, with a search for lower electronic states, in our DFT code, 11 runs (672 atoms): 645 to 8,561 s each on 16 vCPUs (AMD EPYC, Intel Xeon).", "r²SCAN relaxation of the host after the guest has left, in the dipole's cell, with a search for lower electronic states, in our DFT code, 3 runs (672 atoms): 529 to 1,340 s each on 16 vCPUs (AMD EPYC, Intel Xeon).", "HSE06 single point of carriers that the clean core traps, in the dipole's cell, with a search for lower electronic states, in our DFT code, 4 runs (672 atoms): 1,423 to 1,816 s each on 32 vCPUs (AMD EPYC 9755, Intel Xeon).", "dielectric-dependent r²SCAN hybrid single point of the defect in the dipole's cell, with a search for lower electronic states, in our DFT code (672 atoms): 52 s on one H100.", "dielectric-dependent r²SCAN hybrid single point of the host alone in the dipole's cell, with a search for lower electronic states, in our DFT code (672 atoms): 53 s on one H200.", "r²SCAN relaxation of the host alone in the perfect supercell, with a search for lower electronic states, in our DFT code (672 atoms): 371 s on 16 vCPUs (AMD EPYC).", "r²SCAN relaxation of the defect in the perfect supercell, with a search for lower electronic states, in our DFT code, 7 runs (672 atoms): 22 to 115 s each on one H100.", "HSE06 single point of the defect in the perfect supercell, with a search for lower electronic states, in our DFT code, 2 runs (672 atoms): 40 to 42 s each on one H100.", "HSE06 single point of the host alone in the perfect supercell, with a search for lower electronic states, in our DFT code (672 atoms): 45 s on one H200.", "dielectric-dependent r²SCAN hybrid single point of the defect in the perfect supercell, with a search for lower electronic states, in our DFT code (672 atoms): 52 s on one H100.", "dielectric-dependent r²SCAN hybrid single point of the host alone in the perfect supercell, with a search for lower electronic states, in our DFT code (672 atoms): 54 s on one H200."]}